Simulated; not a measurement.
{"formula": "LaAlO3", "space_group": "Cmcm", "property": "point defect", "of": {"defect": "Cl on O's site", "site": ["O", "8f", 0, 0.3118, 0.0911]}, "method": {"name": "r²SCAN supercell at one k-point, searched from several starting structures in PBEsol, corrected for its size, and set against HSE06's band edges", "program": "VASP 6.6.1, with our DFT code for the band edges and the permittivity, and pydefect 0.10.1 for the correction"}, "notes": ["The remaining notes are on the crystal's structure and ground state.", "The gap in r²SCAN is typically 20 to 30% too narrow, by our tests."], "caution": "Some of these results are doubtful; see the notes after them.", "values": {"host_band_gap_eV": 6.08, "stable_charges": [1, 0], "further_charges_may_be_stable": true, "transition_levels": [{"charges": "+1/0", "above_valence_band_eV": null, "below_conduction_band_eV": null}], "formation_energy_with_fermi_level_at_valence_band_top_eV": {"+1": -1.89, "0": null}, "formation_energy_with_fermi_level_in_mid_gap_eV": 1.15, "growth_for_these_energies": {"favours_the_defect": "most", "chemical_potentials_from_elements_at_0_K_eV": {"Cl": -3.67, "O": -5.41}, "in_equilibrium_with": ["solid Al₂O₃ from the Materials Project", "solid LaAl₃ from the Materials Project", "solid LaOCl from the Materials Project"]}, "unpaired_electrons": {"+1": 0, "0": 1}}, "structure": {"cell": {"a": 12.304, "b": 7.095, "c": 10.177}, "sites": [["La", "4a", 0, 0, 0], ["La", "8e", 0.3292, 0, 0], ["Al", "4c", 0, 0.406, 0.25], ["Al", "8g", 0.1289, 0.7944, 0.25], ["O", "4c", 0, 0.9042, 0.25], ["O", "8f", 0, 0.3118, 0.0911], ["O", "8g", 0.1191, 0.5458, 0.25], ["O", "16h", 0.1773, 0.1565, 0.5936]], "relaxed_in": "r²SCAN", "starting_structure": "a calculated one from the Alexandria database"}, "ground_state": {"method": "r²SCAN", "program": "our DFT code", "energy_above_hull_meV_per_atom": 50, "magnetic_order": "none"}, "notes_on_the_results": {"notes": ["Charges from +1 to −1 were calculated, in a supercell of 90 atoms whose images lie 10.2 Å apart. There, at one mean-value k-point, away from Γ, VASP relaxed twelve defect structures with PBEsol, and then, with r²SCAN, the best at each charge that the defect held. A relaxation stops, often at its first step in the second functional, once it is predicted to gain under 4 meV more in the first or 8 meV in the second, and that gain is counted. One that runs out of steps may have up to 50 meV left. The size correction (after Kumagai and Oba) uses a static permittivity of 10.8 to 15.0 by axis. Of three sites it is on the one that is lowest at a charge of +1, by 0.64 and 0.70 eV in PBEsol. Its other charges were started only there, and on another site its levels may differ. Of the four sites that O has, only three were calculated.", "Aligned by the mean electrostatic potential, HSE06's valence-band top lies 0.75 eV below r²SCAN's, and its conduction-band bottom 0.31 eV above r²SCAN's, whose gap is 5.02 eV with the supercell's settings. Unless it is said below, a deep level stays put while those edges move, so its depth changes by that edge's shift.", "At a charge of +1, it has 1 Al at 2.13 Å and 3 La at 2.68 to 2.95 Å, where O had 1 Al at 1.75 Å and 3 La at 2.40 to 2.66 Å. At a charge of −1, it has 1 Al at 2.14 Å and 3 La at 2.76 to 3.03 Å, where O had 1 Al at 1.75 Å and 3 La at 2.40 to 2.66 Å, and lies 0.4 Å off the site. At a charge of 0 the defect has the localised electron. It is shared by two La, which close from 4.55 to 4.36 Å and hold 31% and 25% of its orbital.", "The following capture's numbers are only for information, and aren't settled, since the energy of one of its two charges isn't. At a charge of 0 the defect can capture a hole from the valence-band top, which frees 5.40 eV. The atoms then move, by 2.9 amu^½ Å in mass-weighted distance, and give 0.87 eV to phonons, so the emission peaks at 4.52 eV. Of that relaxation, 0.39 eV is the correction for the cell's size, mostly for the ions' polarisation beyond it. The motion and its forces are only those within the cell. By the forces that set off that motion, the phonons' mean energy is 58 meV, and so the Huang–Rhys factor is 15. That makes the band 0.53 eV wide at half its height in the cold, and 0.59 eV at 300 K. The two states' parabolas cross 5.9 eV up, which is the classical barrier to capture without light. Any error in HSE06's gap passes into these energies.", "Much of the conduction-band bottom lies on La, whose 4f levels r²SCAN misplaces, so the defect's levels are less sure than usual.", "At a charge of 0 the electron settles on La, whose empty 4f levels r²SCAN puts too low, so that charge's energy and levels aren't settled. Whether a charge more negative than 0 is stable isn't known, since that turns on an energy that this method can't give.", "These numbers aren't settled, and are only for information. With the Fermi level at the valence-band top, the formation energy came out at 3.50 eV at a charge of 0 and 9.06 eV at −1. A localised carrier's energy is from an orbital of the distorted cell without it, and moves with its band edge from r²SCAN to HSE06. Counted from the valence-band top, the runs put the level (+1/0) at 5.40 eV and the level (0/−1) at 5.55 eV.", "Cl₂ and O₂ are taken as no richer than at 1000 K and 1 bar, and all else is at 0 K. With the Fermi level less than 1.89 eV above the valence-band top its energy is below zero, so it would form until it had pushed the Fermi level back.", "Only the nearest neighbours are listed, so longer bonds may be left out. HSE06 often makes so wide a gap too narrow, by a few tenths of an eV or, in the widest, by over 2 eV, so levels may lie further from one edge or both than is given, and one just inside the true gap may be missed. The edges' error also passes into the formation energies of charged states, and of those with a shallow or localised carrier.", "The remaining notes are on the crystal's structure and ground state.", "The crystal lies 50 meV per atom above another structure of this formula, a measured one (COD 1521190) in space group R-3c."], "on_the_method": {"known_error": "Twenty donors' levels were 0.15 eV from measured ones on average, but the seven deeper than 0.1 eV were 0.4 off and the worst 1.4; formation energies were 0.5 eV off for Schottky and Frenkel pairs, nearly all in halides, and a like calculation of neutral oxygen vacancies was 0.8 eV off."}}, "run_times": {"this_property": ["Our DFT code, r²SCAN single point (30 atoms, 24 k-points): 14 s on 4 vCPUs (AMD EPYC).", "Our DFT code, HSE06 single point with band energies (30 atoms, 18 k-points, bands at 1 k-point): 3.4 min on 16 vCPUs (AMD EPYC).", "Our DFT code, r²SCAN single point with band energies (30 atoms, 48 k-points, bands at 4 k-points): 19 s on 4 vCPUs (AMD EPYC).", "Our DFT code, r²SCAN DFPT Γ-point phonons, permittivity and Born charges with their ground state (30 atoms, 24 k-points, further k-points of its own for the field's response): 66 s on 16 vCPUs (AMD EPYC).", "pydefect, finite-size charge corrections, 15 runs: 2 to 7 s each on 4 vCPUs (AMD EPYC), summing to 39 s.", "Its runs, timed or not, include those on the perfect crystal, and any on an element, but not those behind its hull of competing phases."]}}